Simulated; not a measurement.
{"formula": "CoRh2Pt9", "space_group": "P4/mmm", "property": "a calculation that gave no result", "of": {"calculation": "magnetocrystalline anisotropy", "settings": {"functional": "r2SCAN", "self-consistent": false}}, "method": {"name": "magnetocrystalline anisotropy, for the crystal as relaxed in r²SCAN", "program": "dft"}, "notes": ["The remaining notes are on the crystal's structure and ground state.", "r²SCAN puts the magnetic metals Cr, Fe and Co too low in energy beside many of their compounds, so one that has been made can seem unstable, most of all where that element is among its competing phases.", "r²SCAN can give a metal moments that are too large, or that the real one lacks, and can choose the wrong order."], "structure": {"cell": {"a": 3.892, "c": 11.71}, "sites": [["Co", "1a", 0, 0, 0], ["Rh", "2g", 0, 0, 0.3366], ["Pt", "1c", 0.5, 0.5, 0], ["Pt", "2e", 0, 0.5, 0.5], ["Pt", "2h", 0.5, 0.5, 0.3291], ["Pt", "4i", 0, 0.5, 0.1629]], "relaxed_in": "r²SCAN", "starting_structure": "a calculated one from the Alexandria database"}, "ground_state": {"method": "r²SCAN", "program": "dft", "energy_above_hull_meV_per_atom": 10, "magnetic_order": "antiferromagnetic"}, "notes_on_the_results": {"notes": ["The anisotropy is not settled, since the finest k-mesh gives K = −0.44 MJ/m³, but only to within about 0.41. Spin–orbit coupling is added to the collinear state by second variation. In r²SCAN the spin moments within atomic spheres are Co ±2.34, Rh ±0.34, Pt1 ±0.30, Pt3 ±0.16, Pt4 ±0.27 μB. The magnetic atoms are taken to be those of Co. The finest k-mesh has 2,700 points, with 193 empty bands and a smearing of 0.1 eV."]}, "run_times": {"this_calculation": ["r²SCAN single point with force-theorem magnetic anisotropy, 3 runs (24 atoms, 100 k-points, spin-polarised): from 2.2 min to 17 min (2,700-point k-mesh for the non-self-consistent bands) on 16 vCPUs, summing to 27 min.", "pymatgen, Ewald sums of magnetic dipoles: 1 s on 4 vCPUs (AMD EPYC).", "Together these used 7.1 vCPU-hours."]}}